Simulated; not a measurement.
{"formula": "Li3LaBi2", "space_group": "P-3m1", "property": "band gap under pressure", "method": {"name": "r²SCAN, from cells of slightly less and more volume with the shape and atoms relaxed, at 0 K", "program": "dft", "known_error": "In our tests of r²SCAN on nine mostly stiff crystals without moments, the gap's dE/d ln V was on average 1.0 eV from the measured one and its dE/dP 7 meV per GPa, though a soft crystal's error per GPa can be many times that."}, "notes": ["The remaining notes are on the crystal's structure and ground state.", "Without spin–orbit coupling, the gap in r²SCAN of a compound of Pb, Bi or Po can be far wider than the real one, as it is in PbTe and Bi₂Te₃.", "With spin–orbit coupling a gap in r²SCAN is usually too narrow, so it needn't be nearer the real one than the gap without."], "caution": "Some of these results are doubtful; see the notes after them.", "values": {"gap_slope_with_pressure_meV_per_GPa": -45.9, "gap_slope_with_log_volume_eV": 1.79, "least_direct_gap_slope_with_log_volume_eV": 1.47, "hydrostatic_bulk_modulus_GPa": 39.1}, "structure": {"cell": {"a": 4.733, "c": 7.604}, "sites": [["Li", "1a", 0, 0, 0], ["Li", "2d", "1/3", "2/3", 0.1416], ["La", "1b", 0, 0, 0.5], ["Bi", "2d", "1/3", "2/3", 0.7563]], "relaxed_in": "r²SCAN", "starting_structure": "a measured one from the Crystallography Open Database"}, "ground_state": {"method": "r²SCAN", "program": "dft", "energy_above_hull_meV_per_atom": 0, "band_gap_eV": 0.42, "band_gap_with_spin_orbit_eV": 0.0, "magnetic_order": "none"}, "notes_on_the_results": {"notes": ["With 2% less and more volume (steps of 0.02 in ln V), and the shape and atoms relaxed, the pressure changes by +0.81 and −0.75 GPa, which is a bulk modulus of 39.1 GPa. Each 1% of volume changes a by 0.33% and c by 0.33%.", "The r²SCAN gap changes by −38 meV when squeezed and by +34 meV when stretched, so dE/d ln V is 1.79 eV and dE/dP is −45.9 meV per GPa.", "The least direct gap changes by −31 meV when squeezed and by +28 meV when stretched, so its dE/d ln V is 1.47 eV and its dE/dP is −37.6 meV per GPa.", "Spin–orbit coupling closes the gap in r²SCAN, so these values, which leave it out, may be far off."]}, "run_times": {"this_property": ["r²SCAN relaxation in a fixed cell, 5 runs (6 atoms, 288 k-points): from 8 s (1 step) to 15 s (4 steps) on 4 vCPUs (AMD EPYC), summing to 62 s.", "r²SCAN single point with band energies, 3 runs (6 atoms, 196 k-points, bands at 24 k-points): 7 to 8 s each on 4 vCPUs (AMD EPYC), summing to 23 s.", "Together these used 5.7 vCPU-minutes."]}}